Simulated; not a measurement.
{"series": "Reductive elimination of H–Cl from MH3Cl, in the gas", "what_changes": "the central atom, M", "about": "These values are gathered from the members' own records, and the series may have further members that aren't given here. A pair of members is compared in the methods that have both. The methods disagree on it if two put it in opposite orders, each by more than any stated margin, and it's otherwise too close to tell if one is within that margin. Signs are counted likewise. A percentage is null where the mean size is within the margin. Agreement between methods doesn't show that they're right.", "quantities": [{"quantity": "the reaction's enthalpy at 298 K, in kJ/mol", "methods_and_checks": ["Single points, in Gaussian bases, on PBE0-D3(BJ) structures, with shared vibrational and spin–orbit terms. CCSD(T) is in a triple-zeta basis, with MP2's correction to quadruple zeta. A member may never have been made. The check that follows covers only the members that are marked as within it. On 16 measured enthalpies of reductive elimination (of H2, CH4, SiH4 or a halogen, mostly from groups 13 and 14), ωB97M-V is off by a mean of 11 kJ/mol (3.7%), and passes the marks that were set beforehand."], "members": [{"member": "SiH3Cl", "note": "It's within the check.", "ωB97M-V": 309.1, "PBE0-D3(BJ)": 322.8, "r²SCAN-D4": 332.5, "ωB97M(2)": 312.9, "CCSD(T)": 309.2}, {"member": "GeH3Cl", "ωB97M-V": 206.4, "PBE0-D3(BJ)": 220.6, "r²SCAN-D4": 228.9, "ωB97M(2)": 216.3, "CCSD(T)": 208.7}, {"member": "SnH3Cl", "ωB97M-V": 161.9, "PBE0-D3(BJ)": 166.2, "r²SCAN-D4": 172.6, "ωB97M(2)": 163.8, "CCSD(T)": 154.0}], "agreement": {"margin": 4.0, "all methods": {"on_each_member's_sign": {"agree": 3, "disagree": 0}, "on_each_pair's_order": {"agree": 3, "disagree": 0}}, "PBE0-D3(BJ) against ωB97M-V": {"on_each_member's_sign": {"agree": 3, "disagree": 0}, "on_each_pair's_order": {"agree": 3, "disagree": 0}, "mean_difference": 10.7, "mean_absolute_difference_as_percent_of_the_mean_size": 4.8, "mean_absolute_difference_in_changes_between_members_as_percent_of_their_mean_size": 6.7}, "r²SCAN-D4 against ωB97M-V": {"on_each_member's_sign": {"agree": 3, "disagree": 0}, "on_each_pair's_order": {"agree": 3, "disagree": 0}, "mean_difference": 18.9, "mean_absolute_difference_as_percent_of_the_mean_size": 8.4, "mean_absolute_difference_in_changes_between_members_as_percent_of_their_mean_size": 8.6}, "ωB97M(2) against ωB97M-V": {"on_each_member's_sign": {"agree": 3, "disagree": 0}, "on_each_pair's_order": {"agree": 3, "disagree": 0}, "mean_difference": 5.2, "mean_absolute_difference_as_percent_of_the_mean_size": 2.3, "mean_absolute_difference_in_changes_between_members_as_percent_of_their_mean_size": 5.4}, "CCSD(T) against ωB97M-V": {"on_each_member's_sign": {"agree": 3, "disagree": 0}, "on_each_pair's_order": {"agree": 3, "disagree": 0}, "mean_difference": -1.83, "mean_absolute_difference_as_percent_of_the_mean_size": 1.5, "mean_absolute_difference_in_changes_between_members_as_percent_of_their_mean_size": 6.9}}}, {"quantity": "the saddle point's enthalpy over the separate reactants at 298 K, in kJ/mol", "methods_and_checks": ["Single points, in Gaussian bases, on PBE0-D3(BJ) structures, with shared vibrational and spin–orbit terms. CCSD(T) is in a triple-zeta basis, with MP2's correction to quadruple zeta. A member may never have been made. The check that follows covers only the members that are marked as within it. A check on 9 measured activation energies (of β-hydride elimination from alkyls of B, Al and Ga, and of the decay of SiH4, Si2H6 and GeH4) missed its marks, as only 5 gave a saddle in PBE0. With ωB97M-V added for such saddles, 9 of the same cases give one, and ωB97M-V is off by a mean of 10 kJ/mol (6.3%), and most on Si2H6, whose saddle lies under its products. Its changes between like molecules are 83% off, and too few are clear for a verdict."], "members": [{"member": "SiH3Cl", "note": "PBE0-D3(BJ) gave no saddle here that could be followed down to both sides, so for this barrier the structures and vibrations of the saddle and the reactants are ωB97M-V's. In enthalpy the saddle lies below the separate products, so parting those takes more than this barrier.", "ωB97M-V": 302.8, "PBE0-D3(BJ)": 290.1, "r²SCAN-D4": 289.6, "ωB97M(2)": 310.4, "CCSD(T)": 306.3}, {"member": "GeH3Cl", "ωB97M-V": 226.3, "PBE0-D3(BJ)": 214.1, "r²SCAN-D4": 207.5, "ωB97M(2)": 235.2, "CCSD(T)": 226.2}, {"member": "SnH3Cl", "ωB97M-V": 206.8, "PBE0-D3(BJ)": 187.7, "r²SCAN-D4": 179.2, "ωB97M(2)": 210.5, "CCSD(T)": 199.1}], "agreement": {"margin": 4.0, "all methods": {"on_each_member's_sign": {"agree": 3, "disagree": 0}, "on_each_pair's_order": {"agree": 3, "disagree": 0}}, "PBE0-D3(BJ) against ωB97M-V": {"on_each_member's_sign": {"agree": 3, "disagree": 0}, "on_each_pair's_order": {"agree": 3, "disagree": 0}, "mean_difference": -14.7, "mean_absolute_difference_as_percent_of_the_mean_size": 6.0, "mean_absolute_difference_in_changes_between_members_as_percent_of_their_mean_size": 7.2}, "r²SCAN-D4 against ωB97M-V": {"on_each_member's_sign": {"agree": 3, "disagree": 0}, "on_each_pair's_order": {"agree": 3, "disagree": 0}, "mean_difference": -19.9, "mean_absolute_difference_as_percent_of_the_mean_size": 8.1, "mean_absolute_difference_in_changes_between_members_as_percent_of_their_mean_size": 15.0}, "ωB97M(2) against ωB97M-V": {"on_each_member's_sign": {"agree": 3, "disagree": 0}, "on_each_pair's_order": {"agree": 3, "disagree": 0}, "mean_difference": 6.73, "mean_absolute_difference_as_percent_of_the_mean_size": 2.7, "mean_absolute_difference_in_changes_between_members_as_percent_of_their_mean_size": 5.4}, "CCSD(T) against ωB97M-V": {"on_each_member's_sign": {"agree": 3, "disagree": 0}, "on_each_pair's_order": {"agree": 3, "disagree": 0}, "mean_difference": -1.43, "mean_absolute_difference_as_percent_of_the_mean_size": 1.5, "mean_absolute_difference_in_changes_between_members_as_percent_of_their_mean_size": 11.7}}}]}